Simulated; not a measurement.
{"formula": "Sr2AgIn3Al4", "space_group": "P-4m2", "property": "Bader charges", "method": {"name": "r²SCAN, with Bader's analysis of the density", "program": "our DFT code", "known_error": "In our tests on over 100 crystals, our DFT code's and VASP's mean charges of an element differed by 0.01 e in the median, and by about 0.3 e at most, in perchlorates, where our DFT code's match a calculation with all the electrons."}, "notes": ["Sites are numbered by element in the order of the structure's list, and are given only where an element's atoms differ by 0.05 e or more.", "A Bader charge is not an oxidation state: in a salt it's usually smaller, and in an alloy it also counts how the atoms share the space.", "Our own script averages the atoms' charges, and gives any maximum of the density on a bond between two like atoms of a non-metal or metalloid to those atoms.", "Electrons between the atoms, as in an electride, count as an atom's unless the density has a maximum there."], "structure": {"cell": {"a": 4.532, "c": 11.796}, "sites": [["Sr", "2g", 0, 0.5, 0.2442], ["Ag", "1a", 0, 0, 0], ["In", "1b", 0.5, 0.5, 0], ["In", "2g", 0, 0.5, 0.64], ["Al", "1c", 0.5, 0.5, 0.5], ["Al", "1d", 0, 0, 0.5], ["Al", "2g", 0, 0.5, 0.8699]], "relaxed_in": "r²SCAN", "starting_structure": "a calculated one from the Alexandria database"}, "values": {"mean_charges_e": {"Sr": 1.37, "Ag": -1.02, "In": -1.23, "Al": 0.49}, "charges_of_unlike_sites_e": {"In1": -0.81, "In2": -1.44, "Al1": 0.45, "Al2": 0.44, "Al3": 0.55}, "mean_basin_volumes_Å3": {"Sr": 20.5, "Ag": 27.5, "In": 33.2, "Al": 18.6}}, "ground_state": {"method": "r²SCAN", "program": "our DFT code", "energy_above_hull_meV_per_atom": 61, "magnetic_order": "none"}, "run_times": {"this_property": ["Our DFT code, r²SCAN single point with Bader charges (10 atoms, 384 k-points): 35 s on 4 vCPUs (AMD EPYC)."]}}